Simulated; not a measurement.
{"material": "amorphous SiO₂/largely crystalline HfO₂ with an oxide layer of 50% Ac and 50% Sn", "family": "dipole layers between amorphous silica and largely crystalline hafnia", "design": {"dopant": "Ac", "codopant": "Sn", "share": 50}, "added_cations_1e14_per_cm2": {"Ac": 3.63, "Sn": 3.63}, "method": "Learned potentials made this structure. NEP89 quenched the two films, and PET-MAD relaxed them, and then, with every mass set to 25 u, melted the middle of the stack at 5000 K, held it at 3200 K for 4.5 ps, cooled it to 1400 K in 9 ps and then to 100 K, and relaxed it. r²SCAN at 500 eV (PAW, Γ point, dipole correction) then relaxed it for up to 12 steps, towards 0.12 eV/Å. Atoms tagged 0 stayed where the potentials put them, and those tagged 2 moved as one body. The undoped stacks' and crystalline oxides' values were calculated beforehand in the DFT code, with the same PAW files. A threshold shift is the vacuum step of a blank, which is the same stack with a layer of HfO₂, less this stack's.", "check_against_measurements": "This method missed its check: for six elements, differences between mean shifts were 0.32 V off, where 0.25 was allowed and predicting no change gives 0.44. That supports a large change's direction, and not its size. The other quantities are unchecked. No measured shift was compared for Ac. No measured shift was compared for Sn.", "limits": "There is no silicon channel, gate metal or fixed charge, and the layer was put at the interface by hand. The potentials have no explicit long-range electrostatics. PET-MAD's energies favour large dipoles more than r²SCAN's do, so it probably exaggerates differences between layers. The slab's free faces can set its gap. The melt's height is fixed by an assumed volume for each oxide, which the added thickness mostly repeats.", "note": "This is one small glass. Its step scatters from glass to glass by 0.6 to 1.2 V, depending on the layer, so only the mean of many is a prediction. A state's shares are as the DFT code divides it among the atoms, and another division would give other shares.", "zero_of_the_shifts": "The blank only adds HfO₂ to HfO₂, which should shift nothing, yet its vacuum step lies 0.26 ± 0.05 V from that of the stack with no layer, for an unknown cause. So the zero of these shifts is unsure by about that much, and those from the blank were mostly more negative than the measured ones.", "threshold_shift_of_all_cells_V": {"mean": -0.503, "standard_error": 0.077, "cells": 111, "mean_from_the_stack_with_no_layer": -0.244}, "r2SCAN": {"vacuum_step_hafnia_less_silica_eV": -1.419, "slab_gap_eV": 3.43, "highest_filled_state_shares": {"O": 0.94, "Si": 0.0, "Hf": 0.04, "Ac": 0.02, "Sn": 0.0}, "lowest_empty_state_shares": {"O": 0.59, "Si": 0.03, "Hf": 0.08, "Ac": 0.02, "Sn": 0.28}, "threshold_shift_V": 0.053, "largest_force_left_eV_per_angstrom": 0.362, "dopants": {"Ac": {"effective_coordination_number": 5.9, "oxygen_bond_angstrom": 2.552, "share_of_its_oxygens_on_Si": 0.26, "share_of_its_oxygens_on_Hf": 0.7}, "Sn": {"effective_coordination_number": 4.92, "oxygen_bond_angstrom": 2.025, "share_of_its_oxygens_on_Si": 0.32, "share_of_its_oxygens_on_Hf": 0.79}}, "Si_O_Si_bridges": 42, "oxygens_on_one_Si": 12, "O_O_bonds": 0}, "structure_from_the_learned_potentials": {"cell_angstrom": [10.5, 10.5, 30.0], "elements": "O O O O O Si Si O Si Si Si Si O O O O O O Si O O O Si O Si Si O Si Si O O O O O O Si O O O O Si O O O O Si Si Si O O O Si Si Si O O O O O O O Si O O O Si O O Si Si O O Hf O O O Hf Hf O O O O Hf O O Hf O O Hf O Hf O O O Hf O O O O O Hf Hf O O O O O O O Hf O O O O O O O Hf Hf Hf Hf O O O O O Hf O O Hf Hf O O Hf Hf O O Hf Hf O Hf Hf O O O O O Ac Ac O O Sn O Sn O O O Ac O O Ac O O Sn O Sn", "tags": "0001110111010010110000111011001110100011000101001010110000100111100011111221121121211121112222111222211222222112111211222111222222121121121112211111111111111111111111", "positions_angstrom": [[0.65, 7.372, 8.812], [7.923, 1.244, 9.04], [8.606, 9.774, 6.027], [4.608, 9.301, 15.058], [3.251, 9.909, 10.757], [8.181, 6.492, 10.045], [7.054, 9.508, 6.47], [7.197, 5.943, 11.211], [8.065, 2.836, 9.427], [6.571, 4.477, 11.621], [3.577, 5.791, 7.402], [2.51, 2.418, 14.759], [9.646, 9.429, 8.335], [1.666, 3.479, 5.475], [8.958, 7.891, 10.344], [0.365, 2.667, 7.573], [9.902, 6.765, 13.878], [2.411, 5.671, 11.418], [6.63, 6.561, 7.205], [2.725, 1.775, 7.097], [2.504, 6.864, 6.803], [7.392, 6.573, 8.65], [4.637, 0.064, 11.297], [4.32, 1.466, 12.073], [10.211, 2.679, 15.479], [6.426, 0.661, 8.778], [5.558, 0.48, 10.07], [10.157, 4.249, 10.708], [10.016, 9.482, 6.767], [9.395, 3.806, 5.702], [9.326, 2.889, 10.451], [9.355, 5.408, 9.956], [7.461, 9.18, 14.183], [0.58, 0.2, 6.584], [3.275, 3.323, 10.589], [1.262, 1.297, 7.586], [8.175, 3.65, 8.015], [7.003, 2.709, 5.776], [6.84, 3.443, 10.369], [5.046, 4.728, 12.03], [0.353, 3.848, 6.427], [1.536, 0.612, 9.015], [5.041, 6.431, 7.494], [1.736, 1.323, 11.542], [3.737, 4.37, 6.656], [3.158, 10.024, 15.126], [5.783, 1.675, 6.085], [3.136, 2.977, 6.091], [10.269, 4.29, 14.916], [4.432, 2.27, 5.358], [3.395, 1.054, 14.594], [7.929, 3.869, 6.429], [2.463, 4.689, 10.167], [1.758, 0.045, 10.502], [6.676, 9.743, 8.043], [6.801, 7.912, 6.3], [5.627, 1.62, 7.72], [6.175, 0.134, 5.644], [1.984, 9.218, 14.289], [0.434, 5.36, 7.043], [0.163, 8.031, 6.35], [10.238, 8.523, 9.55], [0.618, 9.388, 10.631], [6.866, 7.946, 16.58], [2.674, 10.157, 16.658], [0.928, 6.899, 7.256], [2.892, 5.455, 8.834], [7.207, 5.324, 6.318], [2.982, 2.35, 11.841], [0.129, 5.316, 13.7], [1.007, 4.068, 9.906], [4.083, 7.43, 12.904], [8.287, 2.404, 20.248], [1.491, 0.144, 22.629], [10.236, 8.25, 24.639], [4.601, 8.137, 18.269], [3.572, 5.607, 13.022], [3.239, 1.561, 23.112], [3.422, 1.577, 20.945], [10.253, 6.357, 21.061], [6.74, 0.191, 24.584], [6.253, 9.186, 20.07], [10.237, 6.81, 23.115], [1.647, 10.427, 19.132], [9.997, 9.182, 20.833], [8.398, 5.504, 20.57], [4.987, 7.924, 22.825], [6.619, 1.427, 20.978], [4.956, 7.558, 20.263], [8.862, 2.007, 14.974], [4.988, 9.397, 24.214], [8.499, 5.396, 22.63], [3.238, 0.192, 24.585], [8.485, 7.922, 22.828], [8.186, 7.545, 15.205], [2.827, 4.141, 20.532], [9.984, 7.69, 16.252], [6.734, 8.25, 24.642], [4.988, 2.675, 22.822], [6.739, 5.44, 24.584], [4.988, 4.147, 24.212], [1.624, 5.844, 20.395], [1.495, 5.072, 18.53], [10.241, 5.441, 24.589], [3.238, 5.442, 24.587], [3.239, 8.252, 24.64], [8.499, 0.144, 22.63], [1.49, 5.394, 22.63], [10.24, 0.19, 24.587], [2.713, 8.841, 18.116], [4.784, 3.266, 18.585], [8.488, 2.673, 22.827], [6.064, 3.076, 15.711], [1.565, 7.771, 19.475], [6.798, 6.688, 13.877], [1.487, 7.922, 22.828], [6.858, 6.934, 21.022], [6.356, 9.443, 17.706], [3.236, 6.812, 23.114], [6.736, 6.811, 23.115], [1.488, 9.397, 24.214], [7.758, 2.258, 18.402], [6.975, 4.027, 20.658], [5.078, 0.551, 18.489], [4.993, 0.148, 22.629], [10.24, 3.0, 24.636], [8.488, 9.396, 24.214], [6.736, 3.001, 24.638], [1.491, 2.673, 22.825], [1.49, 4.146, 24.214], [1.394, 9.411, 20.78], [3.24, 3.0, 24.639], [9.458, 4.079, 19.655], [8.294, 8.578, 20.086], [6.737, 1.563, 23.114], [2.303, 7.368, 16.703], [4.947, 5.713, 19.419], [8.491, 4.146, 24.214], [4.908, 0.348, 20.486], [2.842, 3.327, 16.018], [4.824, 4.047, 20.455], [10.239, 1.559, 23.112], [4.989, 5.397, 22.628], [10.445, 2.904, 17.067], [8.563, 6.843, 19.074], [10.392, 4.579, 12.292], [1.676, 5.867, 14.133], [9.8, 5.306, 17.427], [6.943, 1.127, 14.147], [5.607, 9.798, 12.312], [3.266, 6.77, 21.102], [1.099, 7.664, 15.091], [2.759, 3.197, 13.26], [6.508, 4.805, 14.705], [4.588, 5.356, 14.885], [10.133, 1.719, 20.838], [0.966, 1.936, 14.762], [1.385, 2.375, 19.245], [7.178, 3.831, 13.04], [7.92, 5.522, 15.89], [3.684, 5.242, 17.132], [6.522, 0.478, 16.389], [3.612, 9.234, 20.458], [5.639, 8.324, 13.648], [8.161, 9.627, 18.481], [6.031, 2.108, 17.493]]}, "structure_after_r2SCAN": {"cell_angstrom": [10.5, 10.5, 30.0], "elements": "O O O O O Si Si O Si Si Si Si O O O O O O Si O O O Si O Si Si O Si Si O O O O O O Si O O O O Si O O O O Si Si Si O O O Si Si Si O O O O O O O Si O O O Si O O Si Si O O Hf O O O Hf Hf O O O O Hf O O Hf O O Hf O Hf O O O Hf O O O O O Hf Hf O O O O O O O Hf O O O O O O O Hf Hf Hf Hf O O O O O Hf O O Hf Hf O O Hf Hf O O Hf Hf O Hf Hf O O O O O Ac Ac O O Sn O Sn O O O Ac O O Ac O O Sn O Sn", "tags": "0001110111010010110000111011001110100011000101001010110000100111100011111221121121211121112222111222211222222112111211222111222222121121121112211111111111111111111111", "positions_angstrom": [[0.65, 7.372, 8.812], [7.923, 1.244, 9.04], [8.606, 9.774, 6.027], [4.364, 9.173, 15.178], [3.248, 9.897, 10.707], [8.209, 6.473, 10.024], [7.054, 9.508, 6.47], [7.239, 5.872, 11.154], [8.021, 2.84, 9.415], [6.491, 4.477, 11.545], [3.577, 5.791, 7.402], [2.455, 2.354, 14.69], [9.646, 9.429, 8.335], [1.666, 3.479, 5.475], [8.963, 7.88, 10.343], [0.365, 2.667, 7.573], [9.825, 6.732, 13.781], [2.331, 5.648, 11.377], [6.63, 6.561, 7.205], [2.725, 1.775, 7.097], [2.504, 6.864, 6.803], [7.392, 6.573, 8.65], [4.626, 0.02, 11.297], [4.334, 1.463, 12.014], [10.131, 2.643, 15.367], [6.426, 0.661, 8.778], [5.616, 0.402, 10.101], [10.15, 4.239, 10.652], [10.016, 9.482, 6.767], [9.395, 3.806, 5.702], [9.264, 2.907, 10.452], [9.406, 5.42, 9.876], [7.405, 9.175, 14.104], [0.58, 0.2, 6.584], [3.261, 3.302, 10.555], [1.262, 1.297, 7.586], [8.175, 3.65, 8.015], [7.003, 2.709, 5.776], [6.752, 3.422, 10.298], [4.974, 4.825, 11.899], [0.353, 3.848, 6.427], [1.536, 0.612, 9.015], [5.041, 6.431, 7.494], [1.731, 1.297, 11.537], [3.737, 4.37, 6.656], [2.934, 9.967, 15.098], [5.783, 1.675, 6.085], [3.136, 2.977, 6.091], [10.202, 4.266, 14.84], [4.432, 2.27, 5.358], [3.27, 0.944, 14.512], [7.929, 3.869, 6.429], [2.437, 4.659, 10.141], [1.755, 0.03, 10.494], [6.676, 9.743, 8.043], [6.801, 7.912, 6.3], [5.627, 1.62, 7.72], [6.175, 0.134, 5.644], [1.792, 9.18, 14.22], [0.434, 5.36, 7.043], [0.163, 8.031, 6.35], [10.234, 8.518, 9.55], [0.61, 9.384, 10.629], [6.294, 7.715, 16.009], [2.416, 10.104, 16.612], [0.928, 6.899, 7.256], [2.892, 5.455, 8.834], [7.207, 5.324, 6.318], [2.981, 2.328, 11.806], [0.078, 5.284, 13.633], [0.998, 4.003, 9.859], [3.931, 7.495, 12.986], [7.949, 2.3, 20.136], [1.1, 0.052, 22.488], [9.844, 8.158, 24.498], [4.264, 7.99, 18.145], [3.515, 5.649, 12.974], [2.847, 1.469, 22.971], [3.121, 1.524, 20.789], [9.881, 6.286, 20.914], [6.348, 0.099, 24.442], [5.863, 9.093, 20.229], [9.845, 6.717, 22.974], [1.208, 10.341, 19.013], [9.415, 9.15, 20.456], [8.041, 5.398, 20.421], [4.595, 7.832, 22.684], [6.219, 1.384, 20.842], [4.582, 7.462, 20.166], [8.806, 1.961, 14.841], [4.596, 9.305, 24.072], [8.107, 5.304, 22.488], [2.846, 0.1, 24.444], [8.093, 7.83, 22.686], [8.074, 7.509, 15.04], [2.508, 4.081, 20.519], [9.781, 7.711, 16.149], [6.342, 8.158, 24.5], [4.596, 2.583, 22.68], [6.348, 5.348, 24.443], [4.596, 4.055, 24.071], [1.281, 5.764, 20.297], [1.298, 4.983, 18.454], [9.849, 5.349, 24.448], [2.846, 5.35, 24.446], [2.847, 8.16, 24.498], [8.107, 0.052, 22.488], [1.098, 5.302, 22.488], [9.848, 0.098, 24.446], [2.341, 8.781, 18.093], [4.51, 3.111, 18.511], [8.097, 2.581, 22.686], [6.007, 3.11, 15.665], [1.122, 7.702, 19.386], [6.743, 6.615, 13.647], [1.096, 7.83, 22.687], [6.498, 6.803, 20.861], [5.689, 9.251, 17.088], [2.845, 6.72, 22.973], [6.344, 6.719, 22.974], [1.097, 9.305, 24.073], [7.433, 2.029, 18.31], [6.642, 3.922, 20.536], [4.769, 0.372, 18.292], [4.601, 0.056, 22.487], [9.848, 2.908, 24.495], [8.097, 9.304, 24.073], [6.345, 2.909, 24.497], [1.099, 2.58, 22.684], [1.099, 4.054, 24.073], [0.805, 9.338, 20.609], [2.849, 2.908, 24.497], [9.14, 3.956, 19.548], [7.739, 8.439, 19.732], [6.346, 1.471, 22.972], [2.029, 7.277, 16.638], [4.585, 5.58, 19.392], [8.1, 4.054, 24.072], [4.584, 0.234, 20.298], [2.836, 3.204, 15.966], [4.486, 3.844, 20.395], [9.848, 1.467, 22.971], [4.598, 5.305, 22.486], [10.307, 2.837, 16.962], [8.132, 6.648, 18.854], [10.365, 4.544, 12.232], [1.603, 5.854, 14.069], [9.633, 5.252, 17.338], [6.874, 1.18, 13.923], [5.48, 9.741, 12.389], [2.872, 6.745, 20.971], [0.919, 7.63, 15.022], [2.755, 3.158, 13.219], [6.414, 4.795, 14.615], [4.504, 5.326, 14.79], [9.772, 1.584, 20.762], [0.901, 1.926, 14.654], [1.096, 2.328, 19.174], [7.038, 3.783, 12.953], [7.858, 5.518, 15.737], [3.548, 5.212, 17.078], [6.091, 0.474, 16.084], [3.208, 9.172, 20.199], [5.554, 8.259, 13.755], [7.41, 9.276, 18.037], [5.729, 1.989, 17.341]]}, "run_times": ["melt and quench of 2 cells with the learned potential PET-MAD, 64 runs (166 atoms): 2,729 to 7,114 s each on 4 vCPUs (AMD EPYC, Intel Xeon).", "r²SCAN relaxation, 127 runs (166 atoms): 375 to 3,554 s each on 16 vCPUs (AMD EPYC, Intel Xeon).", "HSE06 single point, 3 runs (166 atoms): 745 to 1,917 s each on 16 vCPUs (AMD EPYC, Intel Xeon)."]}